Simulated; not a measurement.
{"formula": "Sr2IrC", "space_group": "Immm", "property": "electric field gradients and quadrupole couplings", "method": {"name": "r²SCAN+rVV10", "program": "dft", "known_error": "These runs use's own PAW data, which differ from the ground state's."}, "notes": ["The gradients are for atoms at rest. Vzz is the tensor's principal value of largest size. A coupling is the size of eQVzz/h, for the isotope's tabulated quadrupole moment Q (Stone, IAEA, INDC(NDS)-0833, 2021).", "Spin–orbit coupling is left out, which can move the gradients at and beside Ir. In our tests it moved some heavy elements' by next to nothing, and Bi's in Bi₂Se₃ by over half."], "caution": "Some of these results are doubtful; see the notes after them.", "values": {"sites": {"Sr": {"Vzz_1e21_V_per_m2": 5.32, "asymmetry": 0.58, "isotope": "87Sr", "quadrupole_coupling_size_MHz": 39.2, "highest_NQR_line_MHz": 6.36}, "Ir": {"Vzz_1e21_V_per_m2": -89.5, "asymmetry": 0.01, "Vzz_axis": "along a (towards a neighbouring C)", "isotope": "191Ir", "quadrupole_coupling_size_MHz": 1766, "highest_NQR_line_MHz": 883}, "C": {"Vzz_1e21_V_per_m2": -5.1, "asymmetry": 0.08}}}, "structure": {"cell": {"a": 3.849, "b": 4.021, "c": 15.122}, "sites": [["Sr", "4i", 0, 0, 0.382], ["Ir", "2a", 0, 0, 0], ["C", "2b", 0, 0.5, 0.5]], "relaxed_in": "r²SCAN+rVV10", "starting_structure": "a calculated one from the Open Quantum Materials Database"}, "ground_state": {"method": "r²SCAN+rVV10", "program": "dft", "energy_above_hull_meV_per_atom": 16, "magnetic_order": "none"}, "notes_on_the_results": {"notes": ["By Löwdin's projections in the DFT code, Ir's d orbitals hold 7.83 electrons, and dxy + dx²−y² − (dxz + dyz)/2 − dz² is +0.75, with z along the axis of Vzz. These counts move charge from anions to cations, so they compare only between sites with like neighbours, and to about 0.03 electron. A positive imbalance makes Vzz more positive, but uneven p orbitals, which aren't counted, often outweigh it.", "The gradient at Ir is less sure than the known error says.", "At Sr and C, a coarser mesh of k-points may change the gradient by up to a quarter, or by 0.04 × 10²¹ V/m² where it is small."]}, "run_times": {"this_property": ["r²SCAN+rVV10 single point with electric field gradients (4 atoms, 9,000 k-points): 2.4 min on 4 vCPUs (Intel Xeon).", "r²SCAN+rVV10 single point with electric field gradients on a coarser k-mesh as a check (4 atoms, 3,456 k-points): 78 s on 4 vCPUs (Intel Xeon).", "r²SCAN+rVV10 single point (4 atoms, 1,944 k-points): 12 s on 16 vCPUs (Intel Xeon).", "Together these used 18 vCPU-minutes."]}}